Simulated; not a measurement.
{"formula": "Sr2ZrGeO6", "space_group": "Fm-3m", "property": "dielectric response", "method": {"name": "r²SCAN perturbation theory, at 0 K", "program": "dft"}, "notes": ["The indices and the reflectance, at normal incidence, hold well below the gap and above the vibrations, and the polarisability is by Clausius and Mossotti's relation.", "Tensors have x along a and y in the plane of a and b, and a Born tensor is that of the atom at its site's listed position, with a row for each direction of the field.", "The listed frequencies are harmonic, at Γ and transverse, with each degenerate set given once, and a negative one is imaginary. Stability away from Γ wasn't calculated.", "The remaining notes are on the crystal's structure and ground state.", "The gap in r²SCAN is typically 20 to 30% too narrow, by our tests."], "caution": "Some of these results are doubtful; see the notes after them.", "structure": {"cell": {"a": 7.925}, "sites": [["Sr", "8c", 0.25, 0.25, 0.25], ["Zr", "4a", 0, 0, 0], ["Ge", "4b", 0.5, 0.5, 0.5], ["O", "24e", 0.2611, 0, 0]], "relaxed_in": "r²SCAN", "starting_structure": "a calculated one from the Materials Project"}, "values": {"static_permittivity": null, "electronic_permittivity": 4.09, "ionic_permittivity": null, "refractive_index": 2.02, "principal_refractive_indices": [2.022, 2.022, 2.022], "birefringence": 0.0, "reflectance_below_the_gap": 0.114, "electronic_polarisability_Å3_per_formula_unit": 15.1, "static_permittivity_tensor": null, "electronic_permittivity_tensor": [[4.09, 0, 0], [0, 4.09, 0], [0, 0, 4.09]], "born_charges_e": [{"site": "Sr", "mean": 2.54}, {"site": "Zr", "mean": 5.43}, {"site": "Ge", "mean": 4.87}, {"site": "O", "mean": -2.56, "tensor": [[-3.86, 0, 0], [0, -1.91, 0], [0, 0, -1.91]]}], "infrared_active_frequencies_cm-1": [127, 273, 350, 635], "permittivity_that_each_adds": null, "other_optical_frequencies_cm-1": [-87, 127, 268, 436, 559, 840], "highest_polar_longitudinal_frequency_cm-1": 770}, "ground_state": {"method": "r²SCAN", "program": "dft", "energy_above_hull_meV_per_atom": 5, "magnetic_order": "none"}, "notes_on_the_results": {"notes": ["The static permittivity is too unsure to count as a result. A vibration at Γ is imaginary, at 87i cm⁻¹, so in r²SCAN the crystal would distort, unless zero-point motion or heat holds it. The ions' response holds only at a minimum. Moving the atoms along the vibration at 87i cm⁻¹ would lower the space group to I4/m, R-3 or C2/m, or further, depending on how its components are combined. As calculated, the static permittivity would be 28.3.", "The lowest optical vibration's kinetic energy is 100% O, and the highest one's 100% O.", "The structure's symmetry forbids piezoelectricity."], "on_the_method": {"known_error": "In our tests against measurements, in r²SCAN, electronic permittivities under 5, in transition metals' compounds, were typically 10% off (4 crystals)."}}, "run_times": {"this_property": ["r²SCAN DFPT Γ-point phonons, permittivity and Born charges with their ground state (10 atoms, 4×4×4 k-mesh, further k-points of its own for the field's response): 18 s on 4 vCPUs (AMD EPYC)."]}}